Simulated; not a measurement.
{"formula": "La3MgAlS7", "space_group": "P6_3", "property": "point defect", "of": {"defect": "Mg on Al's site"}, "method": {"name": "r²SCAN supercell at one k-point, searched from several starting structures in PBEsol, corrected for its size, and set against HSE06's band edges", "program": "VASP 6.6.1, with our DFT code for the band edges and the permittivity, and pydefect 0.10.1 for the correction"}, "notes": ["Charges from +3 to −1 were calculated, in a supercell of 48 atoms whose images lie 10.3 Å apart. There, at one mean-value k-point, away from Γ, VASP relaxed 15 defect structures with PBEsol, and then, with r²SCAN, the best at each charge that the defect held. A relaxation stops, often at its first step in the second functional, once it is predicted to gain under 4 meV more in the first or 8 meV in the second, and that gain is counted. One that runs out of steps may have up to 50 meV left. The size correction (after Kumagai and Oba) uses a static permittivity of 15.4 to 20.0 by axis.", "This Mg has no valence electron left to give once the defect's charge is −1, so at +1 the further holes are on the host's atoms. Only the nearest neighbours are listed, so longer bonds may be left out. HSE06 often makes so wide a gap too narrow, by a few tenths of an eV or, in the widest, by over 2 eV, so levels may lie further from one edge or both than is given, and one just inside the true gap may be missed. The edges' error also passes into the formation energies of charged states, and of those with a shallow or localised carrier.", "The remaining notes are on the crystal's structure and ground state.", "The gap in r²SCAN is typically 20 to 30% too narrow, by our tests."], "caution": "Some of these results are doubtful; see the notes after them.", "values": {"host_band_gap_eV": 3.37, "stable_charges": [1, -1], "further_charges_may_be_stable": true, "transition_levels": [{"charges": "+1/-1", "above_valence_band_eV": 0.51, "below_conduction_band_eV": 2.86}], "formation_energy_with_fermi_level_at_valence_band_top_eV": {"+1": 1.06, "-1": 2.08}, "formation_energy_with_fermi_level_in_mid_gap_eV": 0.39, "growth_for_these_energies": {"favours_the_defect": "most", "chemical_potentials_from_elements_at_0_K_eV": {"Mg": -3.03, "Al": -3.15}, "in_equilibrium_with": ["solid La₂S₃ from the Materials Project", "solid MgS from the Materials Project", "solid La₁₀S₁₉ from the Materials Project"]}, "opposite_growth": {"chemical_potentials_from_elements_at_0_K_eV": {"Mg": -1.23, "Al": 0.0}, "in_equilibrium_with": ["elemental Al", "solid La₉Al₅S₂₁ from the Materials Project"], "adds_to_formation_energy_eV": 1.35}}, "structure": {"cell": {"a": 10.251, "c": 6.116}, "sites": [["La", "6c", 0.1396, 0.376, 0], ["Mg", "2a", 0, 0, 0.2909], ["Al", "2b", "1/3", "2/3", 0.4201], ["S", "2b", "1/3", "2/3", 0.7834], ["S", "6c", 0.0886, 0.234, 0.5473], ["S", "6c", 0.1031, 0.5833, 0.2743]], "relaxed_in": "r²SCAN", "starting_structure": "a calculated one from the Materials Project"}, "ground_state": {"method": "r²SCAN", "program": "our DFT code", "energy_above_hull_meV_per_atom": 0, "magnetic_order": "none"}, "notes_on_the_results": {"notes": ["Aligned by the mean electrostatic potential, HSE06's valence-band top lies 0.37 eV below r²SCAN's, and its conduction-band bottom 0.20 eV above r²SCAN's, whose gap is 2.80 eV with the supercell's settings. Unless it is said below, a deep level stays put while those edges move, so its depth changes by that edge's shift.", "The level (+1/−1) takes more than one electron at once, but there the charge 0 lies 0.06 eV higher with its hole self-trapped (and its self-interaction taken out), so near that a negative U isn't shown.", "At a charge of −1, it has 4 S at 2.34 to 2.42 Å, where Al had 4 S at 2.22 to 2.25 Å. At a charge of +1, it has 4 S at 2.36 to 2.55 Å, where Al had 4 S at 2.22 to 2.25 Å (of which 1 S is now 3.20 Å away), and lies 1.2 Å off the site, and one S atom has moved 1.2 Å off its site, and two S have formed a bond of 2.09 Å.", "The following capture's numbers are only for information, and aren't settled, since one of its two states is never stable. At a charge of 0 the defect can capture an electron from the conduction-band bottom, which frees 2.92 eV. The atoms then move, by 3.7 amu^½ Å in mass-weighted distance, and give 0.66 eV to phonons, so the emission peaks at 2.26 eV. Of that relaxation, 0.17 eV is the correction for the cell's size, mostly for the ions' polarisation beyond it. The motion and its forces are only those within the cell. By the forces that set off that motion, the phonons' mean energy is 30 meV, and so the Huang–Rhys factor is 22. That makes the band 0.33 eV wide at half its height in the cold, and 0.46 eV at 300 K. The two states' parabolas cross 1.9 eV up, which is the classical barrier to capture without light. Any error in HSE06's gap passes into these energies. This capture is at the level (0/−1), 0.45 eV above the valence-band top and 2.92 eV below the conduction-band bottom. That isn't among the levels above, since the state at a charge of 0 misses being stable by 0.06 eV where it comes nearest. In that state the hole traps itself. It is shared by two S, which close from 3.53 to 3.09 Å and hold 44% and 27% of its orbital.", "Much of the conduction-band bottom lies on La, whose 4f levels r²SCAN misplaces, so the defect's levels are less sure than usual.", "With the Fermi level at the valence-band top, the formation energy is 1.63 eV at a charge of 0. By these runs that charge is never stable.", "With the Fermi level less than 1.29 eV below the conduction-band bottom its energy is below zero, so it would form until it had pushed the Fermi level back."], "on_the_method": {"known_error": "This sort of defect wasn't checked systematically, but donors' levels deeper than 0.1 eV were 0.4 eV from measured ones on average, and anion vacancies' 0.6 eV; formation energies were 0.5 eV off for Schottky and Frenkel pairs, nearly all in halides, and a like calculation of neutral oxygen vacancies was 0.8 eV off."}}, "run_times": {"this_property": ["Our DFT code, r²SCAN single point (24 atoms, 36 k-points): 25 s on 4 vCPUs (Intel Xeon).", "Our DFT code, HSE06 single point with band energies (24 atoms, 36 k-points, bands at 1 k-point): 2.5 min on 32 vCPUs (Intel Xeon).", "Our DFT code, r²SCAN single point with band energies (24 atoms, 45 k-points, bands at 4 k-points): 27 s on 4 vCPUs (Intel Xeon).", "Our DFT code, r²SCAN DFPT Γ-point phonons, permittivity and Born charges with their ground state (24 atoms, 36 k-points, further k-points of its own for the field's response): 2.2 min on 16 vCPUs (AMD EPYC).", "pydefect, finite-size charge corrections, 20 runs: 1 to 3 s each on 4 vCPUs, summing to 41 s.", "Its runs, timed or not, include those on the perfect crystal, and any on an element, but not those behind its hull of competing phases."]}}